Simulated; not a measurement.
{"property": "core-level binding energies and their shifts (XPS)", "surface": "Ge(100)-(2×1), with one SH and one H on each dimer, and every SH on the same side of the row", "species": "What this step leaves on the surface.", "step": "First ligand exchange, on Ge(100)-(2×1), with one SH and one H on each dimer, and every SH on the same side of the row: SiH₃(NiPr₂) binds at S–H and loses NiPr₂ as HNiPr₂", "equation": "S–H* + SiH₃(NiPr₂) → S–SiH₃* + HNiPr₂", "notation": "A star marks what is bound to the surface. NiPr₂ is diisopropylamido.", "molecules": ["SiH₃(NiPr₂), (diisopropylamino)silane (DIPAS)", "HNiPr₂, diisopropylamine"], "structure_from": "r²SCAN+rVV10 in our DFT code relaxed it, after a search with a learned potential. In that functional the step's energy is -0.51 eV, where a negative one is downhill. That doesn't show that the step occurs, and the product may have lower forms.", "series": ["Core levels after a step on several surfaces: SiH₃(NiPr₂) binds at X–H and loses NiPr₂ as HNiPr₂, changing the surface"], "slab": "The slab was cut from the bulk crystal, with 7 atomic layers and an H-capped back. The lowest 2 layers and their H are held. The best arrangements from annealing with the learned potential PET-MAD-S were at most 0.01 eV lower in DFT. Here its cell has 56 Ge, 4 S, 26 H and Si in all, on 1.28 nm², which makes 0.78 of the added species per nm².", "definition": "A binding energy is the energy that takes one electron out of that atom's core shell, with the other electrons relaxed and the nuclei held, as in the main line of an X-ray photoelectron spectrum (XPS). It counts from the clean face's vacuum level, with the substrate's own lines held where they are on the clean face, as spectra are aligned in practice. A measured spectrum counts from the sample's Fermi level, and so lies several eV lower, so it's the distances between the lines here, the substrate's included, that compare with one. A shift is this line less the other, so that a positive one is a higher binding energy. Its initial-state part is the change in the depth of the shell's Kohn–Sham level without a hole, and its final-state part is the rest, which is negative where the hole is better screened. Satellites, multiplets and vibrations are left out.", "method": "Plane-wave PAW DFT in VASP 6.6.1, in r²SCAN, HSE06 and PBEsol, all on that one structure, with a cutoff of 450 eV, real-space projectors, Gaussian smearing of 0.05 eV, a shifted 2×2 mesh, and the Coulomb kernel cut off across the vacuum. The PAW files are Ge_d, S_GW, H and Si_GW. Each energy is the difference of two self-consistent total energies, with and without the hole (ΔSCF). The hole is spherical and has no spin, and the rest of the core is frozen. The runs have no spin. The electron leaves the slab. Our own classical correction turns the thin slab, with a hole in every cell, into a thick solid with one hole. It treats the hole as a charge in a layered dielectric (after Komsa and Pasquarello, Phys. Rev. Lett. 110, 095505, 2013), whose permittivity is the slab's own answer to a field in r²SCAN. With a hole the bands' fillings are held, with few or no empty bands, so VASP's warnings of too few bands and of their order are expected. The energy is minimised until a step gains under 3 meV, or for at most 16 steps (twice, if those still gain over 30), in PBEsol from the ground state's orbitals, and then in each other functional from the last one's. That aims at the state which grows out of the ground state, though where the hole pulls an empty level down, electrons can drift into it. Ge's 3d shell is in the valence, so a hole in its 3p shell stands in for one in 3d. HSE06 took one point of that mesh, plus r²SCAN's change from there to the whole mesh. Charges are Bader's, from critic2, and count the hole's own. They're only a rough guide to a shift, since a hole makes its atom's basin swell, and the border between two atoms of one element moves easily. So a species' gain of Bader electrons overstates what the hole draws from the slab, most of all where its atom is bonded to the surface. A bond here is a distance within about 0.4 Å of the sum of two covalent radii. For H that is 0.3 Å, so a line's fragment may be named without an H that bridges to the surface.", "scale": "The calculation gives only differences, so each functional is made to match one measured line of each element, which no shift depends on: Si 2p3/2 at 107.1 eV in SiH4 gas (our estimate from the 107.3 eV that Ozaki et al., 2016 give for Si 2p, which we take for the doublet's centre); S 2p3/2 at 170.2 eV in H2S gas (as given by Jolly, 1980); Ge 3d5/2 at 36.85 eV in GeH4 gas (our estimate from the unresolved doublet's 36.9 eV in Perry and Jolly, 1973, on a later calibration).", "known_errors": "Our lab check was on bare and ended faces of Si, Ge, diamond and SiC, small organic molecules on Si and Ge, and bare III–V faces. r²SCAN missed 31 measured shifts between two lines of one element in one sample by 0.12 eV on average, or 25% of their mean size (HSE06 by 0.12 eV and PBEsol by 0.14 eV), and by 0.6 at most, and had the right sign in 24 of the 25 of 0.2 eV or more. It missed 6 distances between lines of unlike elements by 0.17 eV on average, or 0.06% (HSE06 by 0.16 eV and PBEsol by 0.24 eV), and by 0.3 at most. In a change of those from one species or surface to another it missed by 0.23 eV, or 25% of the changes' mean size. That met our own marks. It had no case like this one, with such a species on this sort of substrate, so these values' errors may be larger. On the molecules by which we chose the PAW files, r²SCAN's shifts differed on average from those of all-electron PySCF, whose whole core relaxes, by 0.18 eV for Si (7%; 6 molecules; 0.11 eV in the final-state part alone), 0.29 eV for S (6%; 6 molecules; 0.05 eV in the final-state part alone) and 0.04 eV for Ge (1%; 5 molecules; 0.10 eV in the final-state part alone). In tests on a few insulators and semiconductors, a line moved by 0.03 eV on average and 0.16 at most with the holes twice as far apart, at the same coverage (21 holes, in PBEsol); by 0.03 eV on average and 0.10 at most with a thicker slab (9 holes, in PBEsol); by 0.01 eV on average and 0.08 at most with a finer k-mesh (15 holes, in PBEsol); by 0.03 eV on average and 0.13 at most with a cutoff of 600 eV and exact projectors (9 holes, in r²SCAN). No shift of a surface species from a free molecule was checked against measurements, and such a one also has the error of the face's vacuum level. The lines are for this coverage, and include the field of the species in the other cells. In three PBEsol tests outside metals, a quarter of the coverage moved a line by 0.14 to 0.37 eV, or 14 to 27% of the species' change to the vacuum level. A line also depends on its structure: bonds 0.02 Å shorter moved one molecule's Hf 4f by 0.22 eV.", "substrate": {"about": "Its own lines are of a hole on one atom near the clean slab's middle, which is only 6 Å under its outermost atoms, moved by their initial-state shifts to the mean of that element's atoms there.", "binding_energy_eV": {"Ge 3d5/2": {"r²SCAN": 34.16, "HSE06": 34.25, "PBEsol": 34.18}}, "standard_deviation_of_those_atoms'_levels_in_r²SCAN_eV": {"Ge": 0.11}, "electronic_permittivity_in_the_slab's_middle_in_r²SCAN": 16.1, "change_of_the_vacuum_level_from_the_clean_face's_in_r²SCAN_eV": -0.04}, "lines": [{"line": "Si 2p3/2", "atom": "Si1", "which_is": "Si in SiH3, bonded to 3 H, and to S of the surface", "atoms_like_it_with_itself": 1, "bond_lengths_ang": {"H": [1.48, 1.49, 1.49], "surface S": [2.13]}, "height_over_the_clean_face's_outermost_heavy_atom_ang": -0.2, "binding_energy_eV": {"r²SCAN": 105.73, "HSE06": 105.76, "PBEsol": 105.61}, "shifts": [{"from": "free SiH3(NiPr2)'s Si bonded to 3 H and N", "eV": {"r²SCAN": -0.69, "HSE06": -0.68, "PBEsol": -0.78}, "initial-state_part_in_r²SCAN_eV": 1.26, "final-state_part_in_r²SCAN_eV": -1.95}], "in_r²SCAN": {"bader_charge_without_and_with_the_hole_e": [2.58, 1.53], "species'_gain_of_bader_electrons_with_the_hole": 0.8, "correction_for_the_hole's_images_already_included_eV": 2.55}}, {"line": "S 2p3/2", "atom": "S2", "which_is": "surface S bonded to Ge, and to Si of the species", "atoms_like_it_with_itself": 1, "bond_lengths_ang": {"Ge": [2.26], "species Si": [2.13]}, "height_over_the_clean_face's_outermost_heavy_atom_ang": 0.1, "binding_energy_eV": {"r²SCAN": 166.87, "HSE06": 166.88, "PBEsol": 166.9}, "in_r²SCAN": {"bader_charge_without_and_with_the_hole_e": [-1.07, -0.66], "correction_for_the_hole's_images_already_included_eV": 2.48}}], "agreement_of_the_functionals": {"shifts_whose_sign_they_agree_on": 1, "shifts_whose_sign_they_disagree_on": 0, "their_mean_span": "0.09 eV, or 14% of the shifts' mean size"}, "clean_face's_top_atoms'_binding_energies_in_r²SCAN_eV": ["S bonded to H and Ge, 0.1 Å deep: 167.14"], "structure": {"about": "In Å, with z along the outward normal. The atoms with lines are numbered, and the rest of the species and the slab's nearest atoms follow.", "cell_ang": [[11.313, 0.0, 0.0], [0.0, 11.313, 0.0], [0.0, 0.0, 23.0]], "atoms": ["Si1 0.00 0.00 0.00", "S2 1.50 -1.50 0.26", "H 0.57 1.11 -0.81", "H -0.41 0.49 1.33", "H -1.16 -0.59 -0.72", "Ge 1.81 -1.85 -1.96", "H -1.91 1.87 -0.45", "H -0.66 -3.31 0.38", "H 3.45 0.64 0.48", "Ge -2.21 2.17 -1.93", "Ge -0.31 3.09 -3.17", "Ge -3.13 0.27 -3.17", "Ge 2.68 0.09 -3.20", "Ge -0.13 -2.73 -3.19", "H 3.90 -3.94 -0.50", "H -4.63 -1.07 -0.46", "H 1.04 4.59 -0.46", "S -1.79 -3.99 0.11", "S 3.96 1.82 0.08"]}, "run_times": ["the ground state of a slab in VASP, in PBEsol and then r²SCAN, with its answer to a field (87 atoms): 1,257 s on 16 vCPUs (AMD EPYC).", "the ground state of a slab in VASP, in PBEsol and then r²SCAN and then HSE06 (87 atoms): 2,194 s on 16 vCPUs (Intel Xeon).", "a core hole of a slab in VASP, in PBEsol and then r²SCAN, 2 runs (87 atoms): 562 to 728 s each on 16 vCPUs (AMD EPYC, Intel Xeon).", "a core hole of a slab in VASP, in PBEsol and then r²SCAN and then HSE06, 2 runs (87 atoms): 1,797 to 2,008 s each on 16 vCPUs (AMD EPYC)."]}